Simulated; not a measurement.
{"material": "A free film of tetragonal (P4₂/nmc) Hf0.5Zr0.5O2 with (100) faces, 8 layers of cations thick, at its crystal's own lattice, bare", "series": ["A free film of Hf0.5Zr0.5O2, about 1.5 nm thick, at its crystal's own lattice, bare. What changes is the phase and its face.", "A free film of a compound in the phase tetragonal (P4₂/nmc) with (100) faces, 8 layers of cations thick, at its crystal's own lattice, bare. What changes is the compound.", "A free film of Hf0.5Zr0.5O2 with faces that come from the fluorite cube's {110}, 8 layers of cations thick, at its crystal's own lattice, bare. What changes is the phase and its face.", "A free film of tetragonal (P4₂/nmc) Hf0.5Zr0.5O2 with (100) faces, at its crystal's own lattice, bare. What changes is the thickness.", "A free film of tetragonal (P4₂/nmc) Hf0.5Zr0.5O2 with (100) faces, 8 layers of cations thick, bare. What changes is the strain.", "A free film of tetragonal (P4₂/nmc) Hf0.5Zr0.5O2 with (100) faces, 8 layers of cations thick, at its crystal's own lattice, with both faces ended alike. What changes is the ending.", "A free film of tetragonal (P4₂/nmc) Hf0.5Zr0.5O2 with (100) faces, 8 layers of cations thick, at its crystal's own lattice, bare. What changes is the cell, in which a larger one allows more reconstructions."], "method": "Plane-wave PAW DFT in VASP 6.6.1, with static nuclei and a 600 eV cutoff, on a neutral periodic film of Hf8Zr8O32 with 14 Å of vacuum and a dipole correction. It was cut from the crystal's r²SCAN+rVV10 structure (indexed on a cell of 3.580, 3.580 and 5.181 Å at 90.0°, 90.0° and 90.0°), with a face of 5.181 × 7.160 Å at 90.0°. Hf and Zr fill alternate planes, which cross the film. Energies are on a 2×1 k-mesh that is shifted off Γ. Levels are on a 2×2 one with Γ, which can miss a band's edge, and so are HSE06's energies, as differences from r²SCAN+rVV10's. One-shot HSE06 is HSE06's energy and levels on r²SCAN+rVV10's orbitals, without self-consistency. There is no vibrational energy, substrate or electrode. The learned potential PET-MAD, with an electrostatic term of ours, relaxed 237 arrangements of a face on 1 cut between the layers of cations, with the inside held, and then 22 whole films. It also relaxed 16 starts made from the forms that like films take at another thickness or strain, in a smaller cell or in a like compound, or from its own with Hf and Zr exchanged. This film comes from such a start. With steps from PET-MAD, r²SCAN+rVV10 relaxed 5 structures, and this is the lowest that keeps the phase. The others ended -0.54, -1.37, -1.37 and -1.37 eV from it. One that only DFT keeps may have little or no barrier against leaving its phase. No larger cell was searched, and no other phase unless this film or a like one fell into it. Every atom was free, with no symmetry. The other functionals' values are single points on that structure and on its crystal's. By our own marks, a film keeps its phase if at most a twentieth of its middle layers' bonds break, as few are new, and as vectors they lie within 0.3 Å of the crystal's on average, and keep 40% of the differences between their lengths. A bond that moves by over 1.2 Å counts as broken.", "known_errors": ["r²SCAN+rVV10's bare surface energies, as means over Wulff shapes, against 17 measured on oxides, nearly all by calorimetry on powders: 28% off on average (our mark is 25%), and 7 are too large in size; the changes between them are 79% off (mark 50%), and 37 of 49 go the right way. This missed our marks. The measurements disagree too: monoclinic ZrO2 has 3.45 J/m² by its heat of solution (Radha et al., 2009), and 1.93 by that of adsorbing water (Drazin and Castro, 2015).", "r²SCAN+rVV10's shifts of the outer atoms, against 18 from diffraction on TiO2, Al2O3, MgO and ZnO: 64% off on average (our mark is 40%), and 12 are too large in size; 16 of 18 have the right sign. This missed our marks.", "The crystals' ionisation energies in HSE06, one-shot or self-consistent, against 9 from photoemission on oxides and GaN: 7% off on average (our mark is 10%), and 3 are too large in size; the changes between them are 71% off (mark 50%), and 24 of 27 go the right way. This missed our marks.", "A search with twice the effort, from another seed, found a lower form, by over 0.02 J/m², in 0 of 40 bare films that keep their phase. The largest gain was 0.00 J/m², or 0% of their mean surface energy.", "The records give the forms so found, but a film with no such start may have missed as much.", "In PBEsol, Quantum ESPRESSO's energies for each area differ from VASP's by 1.1% on average, in 82 of our bare films.", "On average over the 306 of our bare Hf0.5Zr0.5O2 films that had both, one-shot HSE06 differs from self-consistent HSE06 by 0.2% in the energy for each area, +0.05 eV (+0.6%) in the ionisation energy and +0.13 eV (+2.4%) in the gap."], "doubts": ["Some of these results are doubtful; see the notes after them."], "thickness_at_the_crystal's_density_nm": 1.43, "r²SCAN+rVV10_phase": "Of the 96 bonds that its middle has as cut, it has broken 2, and it has made 0 new. As vectors they lie 0.26 Å from the crystal's, and have 72% of the differences between their lengths. The coordination there is 7.0. So it keeps its phase. It is only metastable, as another film that was found lies 1.37 eV a cell (86 meV per cation) lower in r²SCAN+rVV10, at the same lattice. Of the 96 bonds that that one's middle has as cut, it has broken 12, and it has made 0 new. As vectors they lie 0.40 Å from the crystal's, and have 122% of the differences between their lengths. The coordination there is 6.3. So it has left its phase, as it was cut. Of the compound's crystals that we calculated, each turned and strained to fit, the nearest to its middle is tetragonal (P4₂/nmc), with the atoms a root-mean-square 0.22 Å off, and the next is polar orthorhombic (Pca2₁), at 0.45 Å. That is no close fit.", "energies": {"about": "The film's energy over that of its crystal, for the area of its two faces, so it's their mean.", "surface_energy_J_per_m2": {"r²SCAN+rVV10": 1.901, "r²SCAN": 1.646, "PBEsol": 1.55, "LDA": 1.832, "one-shot HSE06": 1.544, "HSE06": 1.543, "spread_as_percent_of_the_main_value": 19}, "the_compound's_usual_phase": "monoclinic (P2₁/c)", "the_film's_energy_over_that_phase's_crystal_meV_per_cation": {"r²SCAN+rVV10": 644.7, "r²SCAN": 590.0, "PBEsol": 555.1, "LDA": 614.6, "one-shot HSE06": 572.2, "HSE06": 570.9}, "its_own_crystal's_part_of_that_meV_per_cation": {"r²SCAN+rVV10": 94.5, "r²SCAN": 113.7, "PBEsol": 106.7, "LDA": 84.5, "one-shot HSE06": 125.5, "HSE06": 124.3}}, "r²SCAN+rVV10_stress": {"about": "The film's stress beyond its crystal's, as the mean of its two faces. It's positive where a face would shrink, and x is along the cell's first axis.", "surface_stress_N_per_m": {"xx": 1.56, "yy": 8.83, "xy": 0.1}}, "levels_eV": {"the_top's_vacuum_over_the_bottom's": {"r²SCAN+rVV10": 0.0, "r²SCAN": 0.0, "PBEsol": 0.0, "LDA": 0.0, "HSE06": 0.0}, "about_the_edges": "Against the vacuum beside each face. The film's own edges are its last filled and first empty levels, wherever in the film they lie. The crystal's edges are those of the bulk, placed by the mean potential at the middle layers' cations, so they leave out surface states and confinement.", "the_film's_own_edges": {"r²SCAN+rVV10": {"top": {"ionisation_energy": 6.26, "electron_affinity": 2.61}, "bottom": {"ionisation_energy": 6.26, "electron_affinity": 2.61}, "gap": 3.65}, "one-shot HSE06": {"top": {"ionisation_energy": 7.02, "electron_affinity": 2.15}, "bottom": {"ionisation_energy": 7.02, "electron_affinity": 2.15}, "gap": 4.87}, "HSE06": {"top": {"ionisation_energy": 6.96, "electron_affinity": 2.21}, "bottom": {"ionisation_energy": 6.96, "electron_affinity": 2.21}, "gap": 4.75}}, "the_crystal's_edges": {"r²SCAN+rVV10": {"top": {"ionisation_energy": 7.23, "electron_affinity": 2.42}, "bottom": {"ionisation_energy": 7.23, "electron_affinity": 2.42}, "gap": 4.81}, "one-shot HSE06": {"top": {"ionisation_energy": 7.93, "electron_affinity": 1.91}, "bottom": {"ionisation_energy": 7.93, "electron_affinity": 1.91}, "gap": 6.01}, "HSE06": {"top": {"ionisation_energy": 7.9, "electron_affinity": 1.98}, "bottom": {"ionisation_energy": 7.9, "electron_affinity": 1.98}, "gap": 5.92}}}, "r²SCAN+rVV10_structure": {"about": "Coordinations are Hoppe's effective ones, with their weighted bond lengths. An anion's charge is Bader's, with its hydrogens'. A face's anions are those down to 1.2 Å under its outer layer of cations.", "space_group_within_0.05_A": "P-1", "its_cut_leaves_two_like_faces": true, "the_crystal": {"coordination": 6.7, "bond_A": 2.15, "bader_charge_e": 2.68, "anions": ["8 O on 4 cations at 2.22 Å, -1.34 e"]}, "layers_of_cations_from_the_top": {"coordination": [5.5, 6.3, 7.1, 6.8, 6.8, 7.1, 6.3, 5.5], "bond_A": [2.125, 2.131, 2.175, 2.156, 2.156, 2.175, 2.131, 2.125], "bader_charge_e": [2.61, 2.65, 2.69, 2.68, 2.68, 2.69, 2.65, 2.61]}, "spacings_between_them_A": [1.514, 1.948, 1.744, 1.831, 1.743, 1.948, 1.514], "their_changes_from_the_crystal's_percent": [-15.4, 8.8, -2.6, 2.3, -2.6, 8.8, -15.4], "each_face's_anions_and_any_foreign_ones_inside": {"top": ["1 O on 2 cations at 2.05 Å, -1.25 e", "3 O on 3 cations at 2.16 Å, -1.31 e"], "bottom": ["1 O on 2 cations at 2.05 Å, -1.25 e", "3 O on 3 cations at 2.16 Å, -1.31 e"]}, "cell_A": [[5.181, 0.0, 0.0], [0.0, 7.16, 0.0], [0.0, 0.0, 27.7]], "fractional_positions": {"O": "0.8956 0.5011 0.7481; 0.3076 0.9833 0.7345; 0.8406 0.0019 0.7254; 0.3341 0.5046 0.7204; 0.7999 0.7181 0.6655; 0.8000 0.2860 0.6655; 0.2979 0.2299 0.6598; 0.3011 0.7703 0.6584; 0.7010 0.0053 0.6033; 0.2146 0.5006 0.6020; 0.7239 0.4953 0.5916; 0.1868 0.9994 0.5868; 0.2928 0.2608 0.5348; 0.7923 0.7682 0.5332; 0.7885 0.2313 0.5319; 0.2887 0.7422 0.5305; 0.2067 0.0089 0.4694; 0.7071 0.5198 0.4680; 0.7030 0.9827 0.4668; 0.2028 0.4902 0.4652; 0.3083 0.7516 0.4132; 0.7709 0.2557 0.4084; 0.2802 0.2504 0.3980; 0.7941 0.7460 0.3967; 0.1934 0.9808 0.3416; 0.1970 0.5211 0.3402; 0.6948 0.4652 0.3345; 0.6946 0.0330 0.3345; 0.1604 0.2464 0.2796; 0.6546 0.7492 0.2746; 0.1876 0.7676 0.2656; 0.5989 0.2501 0.2519", "Zr": "0.0570 0.2691 0.7219; 0.5525 0.9997 0.6768; 0.9988 0.7540 0.5958; 0.4985 0.5044 0.5304; 0.9971 0.2467 0.4695; 0.4964 0.9969 0.4043; 0.9421 0.7513 0.3232; 0.4378 0.4822 0.2780", "Hf": "0.0702 0.7427 0.7200; 0.5030 0.5001 0.6558; 0.0021 0.2465 0.5962; 0.5006 0.9981 0.5357; 0.9947 0.7531 0.4643; 0.4928 0.5045 0.4037; 0.9918 0.2510 0.3441; 0.4242 0.0084 0.2800"}}, "notes_on_the_results": {"doubts": ["Any faces with which it leaves its phase are passed over, so its faces needn't be those that it has at other thicknesses.", "No barrier towards the lower film was calculated, so this one may only rest on a shoulder on the way there."]}, "run_times": ["a crystal's r²SCAN+rVV10 relaxation in VASP, with steps from PET-MAD, 6 runs (12 to 24 atoms): 246 to 776 s each on 16 vCPUs (AMD EPYC, Intel Xeon).", "a search of the faces with the learned potential PET-MAD, 2 runs (48 atoms): 225 to 532 s each on 16 vCPUs (AMD EPYC).", "a film's r²SCAN+rVV10 relaxation in VASP, with steps from PET-MAD, 6 runs (48 atoms): 523 to 2,118 s each on 16 vCPUs (AMD EPYC, Intel Xeon).", "relaxations with the learned potential PET-MAD, 2 runs (48 atoms): 81 to 115 s each on 8 vCPUs (AMD EPYC, Intel Xeon).", "a film's single points in VASP, in r²SCAN+rVV10, r²SCAN, PBEsol and the LDA, with Bader's charges by critic2 (48 atoms): 648 s on 16 vCPUs (AMD EPYC).", "a film's one-shot HSE06 single point in VASP, after one in r²SCAN+rVV10 (48 atoms): 612 s on 16 vCPUs (AMD EPYC).", "a film's HSE06 single point in VASP, after one in r²SCAN+rVV10 (48 atoms): 4,348 s on 32 vCPUs (AMD EPYC).", "a crystal's single points in VASP, in r²SCAN+rVV10, r²SCAN, PBEsol and the LDA, with Bader's charges by critic2 (12 atoms): 167 s on 8 vCPUs (AMD EPYC).", "a crystal's one-shot HSE06 single point in VASP, after one in r²SCAN+rVV10, 3 runs (12 atoms): 121 to 210 s each on 8 vCPUs (AMD EPYC, Intel Xeon).", "a crystal's HSE06 single point in VASP, after one in r²SCAN+rVV10, 3 runs (12 atoms): 929 to 1,375 s each on 32 vCPUs (AMD EPYC).", "a crystal's single points in VASP, in r²SCAN+rVV10, r²SCAN, PBEsol and the LDA, with Bader's charges by critic2, 2 runs (12 atoms): 173 to 322 s each on 16 vCPUs (AMD EPYC)."]}